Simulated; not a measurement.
{"defect": "interstitial H", "place": "2.2 Å into the amorphous Al₂O₃ from interface 2, the lower (001) face of Ge under Al₂O₃", "stack": "Al₂O₃ on Ge(001)", "series": ["interstitial H in a stack of Al₂O₃ on Ge(001), by its depth at interface 2, the lower (001) face of Ge under Al₂O₃"], "model": "The clean cell has 242 atoms and is 11.4 × 11.4 Å in the plane. It repeats 17 Å of Ge and 13 Å of amorphous Al₂O₃, with no vacuum. The cell is a periodic stack of 17 Å of Ge(001), at its own r²SCAN lattice in the plane, and 13 Å of amorphous Al₂O₃, of about 3.1 g/cm³. The channel's two faces have 25 Ge–O and 4 Ge–H bonds, and 2 Ge–Ge between their own atoms. The film has just enough oxygen to close every shell. The learned potentials NEP89 and PET-MAD melted the film and cooled it over about 140 ps, with restraints that kept the faces' chosen bonds, the layers and a small dipole, and kept it from crystallising. It was chosen from several such quenches for a clean gap and a weak field in the channel, in r²SCAN. r²SCAN made and undid 12 defects in it, to let it settle, and relaxed its atoms and its period. A real interface has many local structures, and this is only one model. ", "method": "Plane-wave PAW DFT in our DFT code, with waves that fade out about a cutoff of 510 eV and end at 561, the one k-point (¼, ¼, ¼) and 0.01 eV of Gaussian smearing. The meta-GGA r²SCAN and the screened hybrid HSE06 each relaxed all the atoms, at a fixed lattice. The learned potential PET-MAD, which knows no charge, relaxed 78 starts near this site and proposed 32 forms. Rough neutral single points, and then the relaxed states' orbitals, suggested which charges could be stable with the Fermi level between about -1.6 and 2.5 eV on HSE06's scale below. No charge past ±4 was tried, nor past ±2 in a cell that differs from the clean one only by an O atom or an added H. r²SCAN relaxed the likeliest forms, and some that were built by rule, with the charge +1, 0 or −1. In each charge that it held, it also relaxed any new form among the lowest two that another learned potential found from those forms and 32 or more distortions. That search had two rounds, whose starts and forms are counted together, repeats included. The second had more and other distortions, and handed up to twice as many forms to r²SCAN. HSE06 relaxed the lowest of them and further starts, with the charge +1, 0 or −1. Each charge's lowest state was then solved again, in every functional, with a free spin and a search for lower electronic states. A charge counts only if it stays at the defect. Its periodic images are removed by this study's own solution of Komsa and Pasquarello's model, with a Gaussian charge and a fitted dipole between layers of calculated permittivity, lined up at the far atoms. As a check, HSE06 relaxed each state again in a cell of twice the area, without that search. A layer's band edges are calculated apart, in the same functional on a k-mesh, and lined up by the potential at its inner atoms. They are the bulk material's, and lack a thin layer's confinement, though a monolayer's are those of the lone sheet. A crystal's have r²SCAN's shift from spin–orbit coupling, which nothing else has, and a glass's lie in the tails of its bands. No energy has vibrations or temperature.", "known_errors": "Against 10 measured levels of dangling bonds at Si and SiC under SiO₂, HSE06 was 0.58 eV off on average (28% of the gap). That failed our check, as it did no better between like cases than predicting no change. On Si its +1/0 levels were on average 0.31 eV too low (28%), and its 0/−1 levels 0.13 eV too high (12%). On SiC those of a C adatom over a second-layer C, which may not be the measured centre, were 2.01 eV too high (62%). Against 46 measured levels of main-group defects in bulk crystals, placed in the middle of such stacks' channels, HSE06 gave a value for 43, and was 0.13 eV off on average (7% of the gap). That missed our marks, but beat predicting no change between like cases. Against 24 measured levels of transition metals placed likewise, HSE06 was 0.18 eV off on average (13% of the gap). That passed our check. Against 9 measured levels in insulators, which are less surely assigned, HSE06 gave a value for 7, and was 0.54 eV off on average (8% of the insulator's calculated gap), mostly too low. That missed our marks, but beat predicting no change between like cases. Against 36 measured valence offsets at insulators, HSE06 was 0.73 eV off on average (36% of their size), mostly too low. That missed our marks, but beat predicting no change between like cases. HSE06's isotropic hyperfine couplings were a median of 22% from 9 measured ones. That missed our marks, but beat predicting no change between like cases. This stack's HSE06 barrier for holes from Ge into amorphous Al₂O₃, as a mean over its interfaces, is 0.90 eV (28%) under one laboratory's measurement. A 4×4 k-mesh moved r²SCAN's formation energies of seven defects by up to 0.03 eV (about 1%) in a stack on Si that is 12 Å wide, and a Si vacancy's by 0.18 eV (about 5%) in one of 11 Å. The search for forms had one round unless the method says two, and it can miss a lower one, above all in a glass. After one round, a harder search put some charge over 0.1 eV lower in r²SCAN in 18 of 70 random defects, by 0.55 eV on average (19% of those formation energies) and up to 1.3. After two, a third round did so in 8 of 50 others, by 0.47 eV on average (23% of those formation energies) and up to 1.0. A state with fewer than two unpaired electrons had our DFT code's light search for lower electronic states, and its standard one lowered none of 180 such states. In 139 defects, VASP's r²SCAN levels on the same structures differed by 0.02 eV on average (0.8% of the first layer's HSE06 gap).", "notes": ["In HSE06's charge 0 and −1 the H is no atom or hydride, but still a proton on an anion, and each electron beyond charge +1 lies on the stack's own atoms beside it.", "The defect may have further levels in its own layer's wider gap, since a charge whose orbital lies in the bands of Ge can't be kept on it here.", "At a level outside the gap of Ge, one of the two charges would in time give its carrier to those bands. It stays at the defect here, since this thin cell's gap is wider or its own atoms hold it."], "conventions": "Edges, levels and orbitals count from each functional's own valence edge of Ge, where that layer comes nearest to the defect. A formation energy has the Fermi level there, and exchanges atoms with H₂ molecules. Atoms keep their numbers in the clean stack. The near atoms' places count from the defect's centre, with z across the layers. Each is at its periodic image nearest that, so a bond may cross the cell's edge. An IAO charge is an atom's charge in our DFT code's intrinsic atomic orbitals. A distortion includes any shift of whole layers against each other, which so small a cell can exaggerate.", "band_edges_eV": {"HSE06": {"Ge": {"valence": 0.0, "conduction": 0.67}, "amorphous Al₂O₃": {"valence": -2.26, "conduction": 3.18}}, "HISS": {"Ge": {"valence": 0.0, "conduction": 0.93}, "amorphous Al₂O₃": {"valence": -2.7, "conduction": 3.81}}, "TASK": {"Ge": {"valence": 0.0, "conduction": 0.73}, "amorphous Al₂O₃": {"valence": -1.78, "conduction": 4.34}}, "r²SCAN": {"Ge": {"valence": 0.0, "conduction": 0.26}, "amorphous Al₂O₃": {"valence": -1.65, "conduction": 2.73}}, "G₀W₀ from HSE06, in the bulk crystal, on HSE06's scale, with no like correction to the defect's levels": {"known_error": "G₀W₀'s edges aren't shown to be better than the hybrids'.", "Ge": {"valence": -0.51, "conduction": 0.27}}}, "lowest held charges as the Fermi level rises through the gap of Ge": {"HSE06": ["+1", "−1"], "HISS": ["+1", "−1"], "TASK": ["+1", "−1"], "r²SCAN": ["+1"]}, "charge_transition_levels": [{"charges": "+1/0", "eV": {"HSE06": 1.03, "HISS": 1.21, "TASK": 1.16, "r²SCAN": 0.83}, "against Ge": {"over the conduction edge": ["HSE06", "HISS", "TASK", "r²SCAN"]}, "in_HSE06": {"both_charges_can_be_the_lowest": false, "mass_weighted_distortion_angstrom_root_u": 9.8, "note": "The two charges differ in their bonds, so the distortion and any relaxation energy include that rebonding, which may have a barrier.", "from the edges of Ge, eV": {"over_valence": 1.03, "under_conduction": -0.37}, "from the edges of amorphous Al₂O₃, eV": {"over_valence": 3.29, "under_conduction": 2.14}, "at the fixed atoms of charge 0": {"vertical_level_eV": -0.01, "relaxation_energy_eV": 1.04}, "eV in a cell of twice the area": 1.06}}, {"charges": "+1/−1", "eV": {"HSE06": 0.62, "HISS": 0.8, "TASK": 0.41, "r²SCAN": 0.41}, "against Ge": {"in the gap": ["HSE06", "HISS", "TASK"], "over the conduction edge": ["r²SCAN"]}, "in_HSE06": {"both_charges_can_be_the_lowest": true, "mass_weighted_distortion_angstrom_root_u": 15.1, "note": "The two charges differ in their bonds, so the distortion and any relaxation energy include that rebonding, which may have a barrier.", "from the edges of Ge, eV": {"over_valence": 0.62, "under_conduction": 0.04}, "from the edges of amorphous Al₂O₃, eV": {"over_valence": 2.88, "under_conduction": 2.55}, "eV in a cell of twice the area": 0.61}}, {"charges": "0/−1", "eV": {"HSE06": 0.21, "HISS": 0.39, "TASK": -0.34, "r²SCAN": -0.01}, "against Ge": {"in the gap": ["HSE06", "HISS"], "under the valence edge": ["TASK", "r²SCAN"]}, "in_HSE06": {"both_charges_can_be_the_lowest": false, "mass_weighted_distortion_angstrom_root_u": 12.3, "note": "The two charges differ in their bonds, so the distortion and any relaxation energy include that rebonding, which may have a barrier.", "from the edges of Ge, eV": {"over_valence": 0.21, "under_conduction": 0.45}, "from the edges of amorphous Al₂O₃, eV": {"over_valence": 2.47, "under_conduction": 2.97}, "eV in a cell of twice the area": 0.16}}], "U = E(q+1) + E(q−1) − 2E(q), in eV, by q": {"0": {"HSE06": -0.82, "HISS": -0.82, "TASK": -1.5, "r²SCAN": -0.83}}, "charge_states": [{"charge": "+1", "formation_energy_eV": {"HSE06": -0.99, "HISS": -1.21, "r²SCAN": -0.76}, "in_HSE06": {"net_spin_moment_mu_B": 0, "atoms": [{"atom": "H243", "bonds_angstrom": {"O137": 0.959}, "iao_charge": 0.38}, {"atom": "O137", "bonds_angstrom": {"H243": 0.959, "Al197": 1.792, "Al158": 1.868}, "bond_angles_degrees": [106.0, 112.6, 128.4], "iao_charge": -0.77, "iao_charge_in_the_clean_stack": -0.93}, {"atom": "Al183", "bonds_angstrom": {"O149": 1.783, "O166": 1.859, "O221": 1.884, "O108": 1.989, "O112": 2.223}, "iao_charge": 1.31, "iao_charge_in_the_clean_stack": 1.36}], "new_bonds_angstrom": {"O112–Al183": 2.22, "O137–H243": 0.96, "O166–Al183": 1.86}, "broken_bonds_angstrom": {"O137–Al183": 3.06}, "largest_move_of_a_host_atom_angstrom": {"within 5 Å": 0.85, "beyond": 0.14}, "included_correction_for_periodic_images_eV": 0.08, "near_atoms_angstrom": {"O166": [0.2, -0.12, -0.91], "Al183": [-1.16, 0.94, -0.23], "O112": [0.45, 1.97, 0.91], "O108": [-1.41, 0.5, 1.69], "Al196": [1.94, 0.09, -1.39], "Al184": [-0.21, -1.72, -1.72], "O149": [-2.58, 0.03, -0.82], "Ge2": [-0.1, 1.52, 2.57], "O221": [-1.63, 2.6, -0.99], "O204": [-1.65, -2.53, -1.23], "O135": [3.07, -1.0, -0.7], "O190": [1.2, -2.75, -1.51], "O128": [-0.09, 1.61, -3.17], "O111": [-2.78, -1.86, 1.29], "O110": [1.88, -2.37, 1.99], "Ge1": [-2.39, -0.82, 2.63], "H243": [-3.46, 1.92, 0.96], "O137": [-3.95, 2.13, 0.16], "Al197": [-4.43, 0.67, -0.76], "Al158": [-3.2, 3.71, -0.49]}}, "change of HSE06's formation energy in a cell of twice the area, eV": 0.01, "higher_forms_without_the_electronic_search": {"r²SCAN": [{"eV_higher": 0.37, "net_spin_moment_mu_B": 0, "new_bonds_angstrom": {"O166–H243": 0.97}}, {"eV_higher": 0.84, "net_spin_moment_mu_B": 0, "new_bonds_angstrom": {"O112–H243": 1.01}}]}}, {"charge": "0", "formation_energy_eV": {"HSE06": 0.04, "HISS": 0.0, "r²SCAN": 0.06}, "in_HSE06": {"net_spin_moment_mu_B": 1, "atoms": [{"atom": "H243", "bonds_angstrom": {"O166": 0.978}, "iao_charge": 0.4}, {"atom": "Ge1", "bonds_angstrom": {"O111": 1.782, "Ge10": 2.467, "Ge9": 2.495}, "bond_angles_degrees": [100.6, 110.4, 117.4], "iao_charge": 0.55, "iao_charge_in_the_clean_stack": 0.87}, {"atom": "O108", "bonds_angstrom": {"Al183": 1.769, "Ge2": 1.835}, "bond_angles_degrees": [135.6], "iao_charge": -0.83, "iao_charge_in_the_clean_stack": -0.76}], "new_bonds_angstrom": {"O166–H243": 0.98}, "broken_bonds_angstrom": {"Ge1–O108": 2.46}, "largest_move_of_a_host_atom_angstrom": {"within 5 Å": 0.54, "beyond": 0.15}, "hirshfeld_spins": {"Ge1": 0.32, "Ge10": 0.09, "O108": 0.08, "Ge9": 0.08}, "hyperfine_couplings_MHz": [{"atom": "Ge1", "isotope": "Ge-73", "isotropic": -259.6, "principal_values": [-291.0, -244.3, -243.5]}, {"atom": "O108", "isotope": "O-17", "isotropic": -92.5, "principal_values": [-117.9, -80.0, -79.7]}, {"atom": "Ge9", "isotope": "Ge-73", "isotropic": -44.0, "principal_values": [-50.5, -41.6, -40.0]}, {"atom": "Ge10", "isotope": "Ge-73", "isotropic": -41.1, "principal_values": [-49.6, -37.7, -35.9]}], "included_correction_for_periodic_images_eV": -0.04, "near_atoms_angstrom": {"H243": [0.0, 0.0, 0.0], "O166": [0.39, -0.25, -0.86], "O108": [-1.17, 0.79, 1.25], "Al184": [-0.19, -1.76, -1.75], "Al196": [2.07, 0.13, -1.38], "Al183": [-2.12, 1.39, -0.12], "O112": [1.14, 2.07, 1.22], "O149": [-2.67, 0.04, -1.05], "Ge2": [0.01, 1.53, 2.45], "O204": [-1.66, -2.5, -1.25], "O135": [3.12, -1.03, -0.73], "O190": [1.22, -2.78, -1.57], "O111": [-2.74, -1.75, 1.28], "O221": [-1.75, 2.84, -1.08], "O128": [-0.11, 1.63, -3.13], "Ge1": [-2.28, -0.82, 2.73], "O110": [1.86, -2.42, 2.04], "Ge10": [-1.15, -2.56, 4.06], "Ge9": [-4.12, 0.23, 4.05]}}, "change of HSE06's formation energy in a cell of twice the area, eV": 0.04, "higher_forms_without_the_electronic_search": {"r²SCAN": [{"eV_higher": 1.04, "net_spin_moment_mu_B": 1, "new_bonds_angstrom": {"Ge2–H243": 1.52}, "broken_bonds_angstrom": {"Ge2–Ge12": 3.59}}]}}, {"charge": "−1", "formation_energy_eV": {"HSE06": 0.25, "HISS": 0.39, "r²SCAN": 0.05}, "in_HSE06": {"net_spin_moment_mu_B": 0, "atoms": [{"atom": "H243", "bonds_angstrom": {"O112": 0.983}, "iao_charge": 0.38}, {"atom": "Ge1", "bonds_angstrom": {"O111": 1.768, "Ge10": 2.408, "Ge9": 2.457, "Ge2": 2.499}, "bond_angles_degrees": [99.4, 101.3, 103.9, 115.7, 118.1, 118.3], "iao_charge": 0.48, "iao_charge_in_the_clean_stack": 0.87}, {"atom": "O108", "bonds_angstrom": {"Al183": 1.741, "Ge2": 1.753}, "bond_angles_degrees": [145.2], "iao_charge": -0.83, "iao_charge_in_the_clean_stack": -0.76}, {"atom": "Ge2", "bonds_angstrom": {"O108": 1.753, "Ge12": 2.457, "Ge1": 2.499, "Ge13": 2.545}, "bond_angles_degrees": [100.9, 104.2, 107.6, 108.7, 111.0, 124.2], "iao_charge": 0.5, "iao_charge_in_the_clean_stack": 0.89}, {"atom": "O112", "bonds_angstrom": {"H243": 0.983, "Al239": 1.818, "Al196": 2.02}, "bond_angles_degrees": [95.4, 102.3, 135.5], "iao_charge": -0.81, "iao_charge_in_the_clean_stack": -0.84}], "new_bonds_angstrom": {"Ge1–Ge2": 2.5, "O112–Al196": 2.02, "O112–H243": 0.98}, "broken_bonds_angstrom": {"Ge1–O108": 3.31, "Ge2–O112": 3.52}, "largest_move_of_a_host_atom_angstrom": {"within 5 Å": 1.21, "beyond": 0.35}, "included_correction_for_periodic_images_eV": 0.06, "near_atoms_angstrom": {"O166": [0.27, -0.14, -0.98], "H243": [0.73, 1.3, 0.59], "O108": [-0.86, 1.33, 1.12], "Al196": [1.95, 0.37, -1.17], "O112": [1.57, 1.72, 0.28], "Al183": [-1.92, 1.35, -0.26], "Al184": [-0.15, -1.64, -1.7], "O149": [-2.65, -0.01, -1.06], "Ge2": [-0.73, 0.93, 2.83], "O204": [-1.63, -2.52, -1.26], "O135": [3.1, -0.93, -0.77], "O190": [1.22, -2.76, -1.56], "O221": [-1.74, 2.82, -1.26], "O111": [-2.72, -1.79, 1.48], "O128": [-0.06, 1.68, -3.26], "Al239": [1.15, 3.49, 0.34], "O110": [1.85, -2.46, 2.08], "Ge1": [-2.36, -0.95, 3.0], "Ge13": [1.43, 0.2, 3.96], "Ge10": [-1.14, -2.65, 4.19], "Ge12": [-1.48, 2.87, 4.15], "Ge9": [-4.19, 0.2, 4.16]}}, "change of HSE06's formation energy in a cell of twice the area, eV": -0.01, "higher_forms_without_the_electronic_search": {"HSE06": [{"eV_higher": 0.1, "net_spin_moment_mu_B": 0, "new_bonds_angstrom": {"Ge1–Ge2": 2.5, "O112–Al196": 1.96, "O112–H243": 0.99, "O166–Al183": 1.89}, "broken_bonds_angstrom": {"Ge1–O108": 3.31, "Ge2–O112": 3.59, "O137–Al183": 2.75}}], "r²SCAN": [{"eV_higher": 0.06, "net_spin_moment_mu_B": 0, "new_bonds_angstrom": {"Ge1–Ge2": 2.5, "O112–Al196": 1.95, "O112–H243": 0.99, "O166–Al183": 1.89}, "broken_bonds_angstrom": {"Ge1–O108": 3.32, "Ge2–O112": 3.58, "O137–Al183": 2.75}}, {"eV_higher": 0.14, "net_spin_moment_mu_B": 0, "new_bonds_angstrom": {"Ge1–Ge2": 2.51, "O112–Al196": 1.75, "O166–H243": 0.98}, "broken_bonds_angstrom": {"Ge1–O108": 3.21, "Ge2–O112": 3.44, "O132–Al196": 2.45}}, {"eV_higher": 0.26, "net_spin_moment_mu_B": 0, "new_bonds_angstrom": {"O166–H243": 1.02}, "broken_bonds_angstrom": {"Ge1–O108": 2.77}}, {"eV_higher": 0.61, "net_spin_moment_mu_B": 0, "new_bonds_angstrom": {"Ge2–Ge7": 2.54, "O108–H243": 1.0}, "broken_bonds_angstrom": {"Ge2–O108": 3.29, "Ge7–O109": 2.53}}, {"eV_higher": 0.91, "net_spin_moment_mu_B": 0, "new_bonds_angstrom": {"Ge1–H243": 1.53}, "broken_bonds_angstrom": {"Ge1–O108": 3.06}}, {"eV_higher": 1.13, "net_spin_moment_mu_B": 0, "new_bonds_angstrom": {"Ge1–H243": 1.89, "O108–H243": 1.03}, "broken_bonds_angstrom": {"Ge1–O108": 2.91}}, {"eV_higher": 1.25, "net_spin_moment_mu_B": 0, "new_bonds_angstrom": {"Ge2–H243": 1.55}, "broken_bonds_angstrom": {"Ge2–O108": 2.55}}, {"eV_higher": 1.36, "net_spin_moment_mu_B": 0, "new_bonds_angstrom": {"Ge5–H243": 1.53}, "broken_bonds_angstrom": {"Ge5–Ge14": 2.96}}, {"eV_higher": 1.49, "net_spin_moment_mu_B": 0, "new_bonds_angstrom": {"Ge4–H243": 1.54, "O110–Al201": 2.13}, "broken_bonds_angstrom": {"Ge4–Ge10": 2.93}}, {"eV_higher": 1.53, "net_spin_moment_mu_B": 0, "new_bonds_angstrom": {"Ge1–H243": 1.54}, "broken_bonds_angstrom": {"Ge1–Ge10": 2.83}}, {"eV_higher": 1.71, "net_spin_moment_mu_B": 0, "new_bonds_angstrom": {"Al183–H243": 1.56}, "broken_bonds_angstrom": {"O108–Al183": 2.89}}, {"eV_higher": 1.9, "net_spin_moment_mu_B": 0, "new_bonds_angstrom": {"Ge11–O173": 2.1, "O121–Al185": 2.06, "Al136–H243": 1.83, "Al159–H243": 1.86, "Al218–H243": 1.79}, "broken_bonds_angstrom": {"O121–Al218": 3.21}}]}}], "agreement_of_the_functionals": {"formation_energies_of_one_sign": "2 of 3"}, "run_times": ["r²SCAN relaxation in our DFT code, 32 runs (242 to 243 atoms): 102 to 1,432 s each on 16 vCPUs (AMD EPYC, AMD EPYC 9755, Intel Xeon, Intel Xeon 6975P-C).", "search of the defect's forms with the learned potential PET-MAD, 2 runs (243 atoms): 439 to 651 s each on 16 vCPUs (AMD EPYC).", "r²SCAN single point with a search for lower states in our DFT code, 4 runs (242 to 243 atoms): 150 to 1,654 s each on 16 vCPUs (AMD EPYC, Intel Xeon).", "r²SCAN rough single points on the proposed forms in our DFT code, 4 runs (243 atoms): 229 to 273 s each on 16 vCPUs (AMD EPYC 9755, Intel Xeon).", "relaxations with a learned potential, and not DFT, 6 runs (243 atoms): 9 to 17 s each on one shared H100.", "r²SCAN single point with a search for lower states in our DFT code (243 atoms): 13 s on one H100.", "HSE06 relaxation in our DFT code (242 atoms): 231 s on 32 vCPUs (AMD EPYC).", "HSE06 single point with a search for lower states in our DFT code, 5 runs (242 to 243 atoms): 45 to 64 s each on one H100.", "HSE06 relaxation in our DFT code, 8 runs (243 to 485 atoms): 19 to 116 s each on one H100.", "HISS single point with a search for lower states in our DFT code, 3 runs (243 atoms): 62 to 78 s each on one H100.", "HISS single point with a search for lower states in our DFT code (242 atoms): 83 s on one H200.", "TASK single point with a search for lower states in our DFT code, 3 runs (243 atoms): 14 to 21 s each on one H100.", "TASK single point with a search for lower states in our DFT code (242 atoms): 160 s on 16 vCPUs (AMD EPYC).", "r²SCAN relaxation in our DFT code (242 atoms): 19 s on one H100."]}